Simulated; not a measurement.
{"material": "amorphous Sn₅₁Ga₄₉ oxide", "nominal_atomic_percent": {"Ga": 17.79, "O": 63.7, "Sn": 18.51}, "how_its_cells_were_made": "The learned potential PET-MAD-S 1.6 cooled 6 melts of about 101 atoms (starting temperature 3200 to 3600 K) at 70 to 230 K/ps, with its pressure corrected to DFT's, to 45% of their starting temperature, and then to 300 K in a few ps. VASP, in r²SCAN+rVV10 without spin, then relaxed each glass's atoms and volume at 0 K. Springs kept the hot anions from pairing. So fast a quench leaves more disorder than a real glass has, and the composition may really crystallise or unmix.", "cell": "Number 6 of 6. One cell's values scatter about the glass's.", "atoms_in_the_cell": {"Ga": 18, "O": 63, "Sn": 18}, "structure": {"method": "A learned potential's quench, last relaxed in r²SCAN+rVV10 by our DFT code.", "cubic_cell_side_angstrom": 10.641, "positions_angstrom": {"Ga": [[9.62, 9.84, 4.33], [1.74, 10.64, 2.65], [1.24, 10.14, 7.04], [1.82, 4.73, 5.85], [6.73, 6.53, 9.06], [10.03, 2.24, 2.99], [4.43, 9.09, 10.05], [0.29, 4.84, 1.26], [7.75, 4.28, 6.8], [5.84, 6.98, 1.16], [0.88, 6.73, 9.1], [4.8, 7.88, 4.0], [6.92, 9.13, 2.71], [10.22, 2.66, 5.96], [0.5, 3.86, 8.78], [6.9, 2.03, 2.46], [1.37, 9.61, 10.46], [9.98, 6.68, 5.96]], "O": [[4.02, 3.55, 4.09], [8.44, 2.6, 6.72], [6.57, 2.75, 10.47], [8.17, 0.7, 9.62], [5.94, 2.46, 7.57], [8.88, 9.37, 2.57], [0.23, 8.18, 10.05], [0.03, 0.51, 3.15], [2.77, 1.3, 3.44], [7.55, 4.81, 8.5], [0.64, 3.03, 1.87], [3.21, 6.85, 3.71], [2.87, 8.36, 0.22], [9.99, 9.92, 7.93], [6.43, 10.58, 7.35], [10.49, 0.24, 0.14], [0.34, 1.39, 7.03], [6.05, 3.7, 2.16], [1.64, 3.24, 4.74], [5.15, 8.43, 2.21], [7.43, 7.31, 2.07], [6.49, 5.4, 0.09], [0.27, 6.74, 1.72], [2.89, 0.3, 6.52], [3.09, 3.01, 6.91], [4.3, 5.93, 1.25], [5.12, 5.87, 8.34], [4.08, 3.35, 9.41], [3.56, 2.76, 1.15], [0.35, 4.23, 6.98], [0.61, 9.61, 5.26], [9.04, 8.11, 5.18], [7.44, 7.75, 7.7], [10.29, 7.04, 7.74], [4.18, 8.97, 8.24], [5.83, 7.92, 10.18], [9.66, 3.27, 4.38], [6.75, 0.24, 1.86], [0.9, 6.3, 5.1], [8.46, 0.47, 4.89], [4.69, 0.4, 9.95], [3.4, 5.49, 6.36], [9.52, 3.0, 9.27], [9.05, 4.88, 1.23], [2.03, 5.08, 1.95], [1.3, 2.4, 9.5], [2.34, 0.23, 0.89], [1.68, 8.78, 2.78], [1.77, 10.56, 8.92], [8.43, 8.99, 0.02], [0.43, 5.17, 10.02], [6.85, 2.61, 4.23], [6.03, 4.46, 6.08], [5.14, 7.77, 6.18], [6.06, 6.34, 4.13], [8.63, 2.02, 1.75], [2.12, 8.25, 6.8], [2.56, 6.24, 8.92], [8.57, 6.67, 9.87], [6.47, 8.96, 4.49], [5.1, 0.91, 5.29], [3.68, 9.24, 4.68], [8.39, 5.72, 5.83]], "Sn": [[3.27, 1.87, 5.32], [9.13, 7.32, 1.07], [4.61, 4.08, 7.53], [9.08, 8.38, 8.77], [7.16, 7.42, 5.66], [1.93, 8.14, 4.77], [6.34, 1.23, 9.06], [5.8, 4.37, 4.08], [10.25, 1.07, 8.95], [7.02, 1.35, 5.87], [2.97, 1.6, 10.14], [8.13, 4.11, 10.29], [2.45, 3.27, 2.78], [3.67, 7.11, 7.56], [4.64, 9.85, 6.41], [8.67, 0.11, 0.96], [4.95, 4.11, 0.46], [2.54, 7.05, 1.8]]}}, "density": {"method": "The volume that VASP's r²SCAN+rVV10 gave after the learned potential's quench.", "known_error": "It was 4% from the measured density (root mean square) in 45 oxide glasses and dense films.", "g_per_cm3": 6.06}, "thermal_conductivity": {"method": "Calculated by the harmonic theory of Allen and Feldman, in r²SCAN+rVV10 without spin, by our plane-wave PAW DFT code. That relaxed the cell's atoms again at its volume, to 0.003 eV/Å, and found its force constants by perturbation theory, at 500 eV and Γ. They were interpolated to 4×4×4 wavevectors, with the long-ranged forces of the Born charges. A mode's diffusivity sums its couplings to the others by the heat flux, and we gave that sum's delta function a Gaussian's standard deviation of 1.1 meV, which is four spacings of the lower half of the modes. The modes have Bose–Einstein statistics, and the structure is frozen at every temperature. Anharmonicity, the long free paths of sound waves, any electrons' heat and a film's interfaces are left out.", "known_error": "It usually reads low, and it failed its check on films. For about 55 bulk oxide glasses at room temperature, it gave a median 0.8 of the measured value, and 0.65 to 1.1 for eight in ten. About a quarter of those were measured as diffusivities, which we multiplied by our own heat capacities. For 19 oxide and nitride films the median was 0.8 too, but that range was 0.5 to 1.6, and it predicted the changes between one laboratory's films no better than assuming none. In–Zn and In–Ga–Zn oxides read 0.45 to 0.75, and no oxide of Hf or Zr could be checked. Other temperatures are nearly unchecked, and the cold values can be much lower still, as Si₃N₄'s was at 100 K.", "at_300_k_w_per_m_k": 0.835, "along_x_y_and_z_at_300_k_w_per_m_k": [0.871, 0.871, 0.762], "by_temperature_w_per_m_k": {"100 K": 0.442, "150 K": 0.595, "200 K": 0.704, "250 K": 0.78, "300 K": 0.835, "400 K": 0.902, "500 K": 0.94, "600 K": 0.962}}, "dielectric_response": {"method": "Perturbation theory in r²SCAN+rVV10 by our DFT code, on a shifted 2×2×2 mesh, with the ions' part from the harmonic modes at Γ. One soft mode can dominate that part in a cell.", "known_error": "These weren't themselves checked against measurements. In 356 oxide cells both constants were a median 2% above those of a method in VASP, whose static constant erred by about 25% against measured oxides. That one was 1.6 to 1.8 times too high for five of nine films with much La or Zr, and only 0.4 to 0.6 of the four highest measured constants, those of Nb₂O₅, SrTa₂O₆, LaLuO₃ and a bismuth borate.", "electronic_dielectric_constant": 4.08, "static_dielectric_constant": 14.8, "mean_born_charges_e": {"Ga": 3.04, "O": -2.04, "Sn": 4.1}}, "notes_on_the_results": {"remarks": ["1 of the 6 melts showed Bragg peaks at first, and ended amorphous only when cooled again, faster."]}, "run_times": ["r²SCAN+rVV10 relaxation, perturbation theory with a field and Allen–Feldman sums in our DFT code (99 atoms): 684 s on 16 vCPUs (Intel Xeon)."]}